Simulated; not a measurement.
{"formula": "Rb2ThF6", "space_group": "P-62m", "property": "doping limits", "method": {"name": "r²SCAN supercells of the charged native defects, at one k-point, corrected for their size, and set against HSE06's band edges", "program": "VASP 6.6.1, with our DFT code for the band edges and the permittivity, and pydefect 0.10.1 for the correction", "known_error": "Where two crystals' limits differed by 0.75 eV or more, the one with the lower value had reached the higher measured carrier density in 26 of 26 p-type pairs, mostly against three oxides, and 36 of 47 n-type ones, and in wide gaps the limits can be too hopeful by 0.7 eV or more."}, "notes": ["The limits are from vacancies of Rb, Th and F; interstitial Rb, Th and F; the antisites F on Rb, F on Th, Rb on F, Th on F, Th on Rb and Rb on Th. Net charges are in brackets, with any spin. With its electrons paired, each is taken at its usual charges, or, if it has none, at growing charges of both signs, up to one that is too great for it, and beyond 4 only as far as its ions' full charges lead. Unpaired electrons are tried where one of those states has a level for them. A listed state needn't be the defect's stable one anywhere in the gap, and at a high charge may include carriers that the host traps beside it. The supercell has 54 atoms, and its images lie 10.3 Å apart. There, at one mean-value k-point, away from Γ, VASP relaxed 70 defect structures with PBEsol, and then, with r²SCAN, each defect's best at each charge that it held. A relaxation stops, often at its first step in the second functional, once it is predicted to gain under 4 meV more in the first or 8 meV in the second, and that gain is counted. One that runs out of steps may have up to 50 meV left. The size correction (after Kumagai and Oba) uses a static permittivity of 5.9 to 11.5 by axis.", "A limit is the Fermi level at which the first of these native defects costs nothing, and says nothing of whether a dopant dissolves or is shallow. The growth may be as rich in F as the element is at 0 K, and isn't limited by the hot gas.", "The remaining notes are on the crystal's structure and ground state.", "The gap of a halide in r²SCAN is typically 25 to 35% too narrow, by our tests."], "caution": "Some of these results are doubtful; see the notes after them.", "structure": {"cell": {"a": 6.854, "c": 3.837}, "sites": [["Rb", "2c", "1/3", "2/3", 0], ["Th", "1b", 0, 0, 0.5], ["F", "3f", 0.2201, 0, 0], ["F", "3g", 0.6657, 0, 0.5]], "relaxed_in": "r²SCAN", "starting_structure": "a measured one from the Crystallography Open Database"}, "values": {"host_band_gap_eV": 8.72, "p_type_limit_above_valence_band_eV": 0.69, "n_type_limit_below_conduction_band_eV": 0.21, "growth_for_these_limits": "the best for each doping", "are_only_lower_bounds": true}, "ground_state": {"method": "r²SCAN", "program": "our DFT code", "energy_above_hull_meV_per_atom": 0, "magnetic_order": "none"}, "notes_on_the_results": {"notes": ["Aligned by the mean electrostatic potential, HSE06's valence-band top lies 1.05 eV below r²SCAN's, and its conduction-band bottom 0.54 eV above r²SCAN's, whose gap is 7.13 eV with the supercell's settings. These values leave out spin–orbit coupling, which narrows the ground state's gap by 0.04 eV. HSE06 can make a gap this wide too narrow, and both limits too hopeful. In our tests the limits were up to 0.7 eV too hopeful in main-group oxides and nitrides, and the gaps fell shortest in salts, while those of titanates and a tantalate were about right. The chemical potentials are bounded by the crystal's competing phases, calculated in our DFT code with r²SCAN at 0 K. Any lower form of its own formula is ignored.", "p-type limit: 0.69 eV, counted from the valence-band top into the gap. With the Fermi level there, Th on Rb (3+) costs nothing. This is in the growth that favours p-type doping most, with chemical potentials, counted from the elements at 0 K, of −5.85 eV for Rb, −22.39 eV for Th and −0.13 eV for F, in equilibrium with solid RbF₂ from Alexandria and solid RbF₃ from our own calculations. The limit depends on how stable solid RbF₂ really is, for which only a predicted structure was used.", "In that growth, with the Fermi level at the valence-band top, the formation energies, in the order in which the donors would pin it, are −2.07 eV for Th on Rb (3+), −0.58 eV for the F vacancy (+), −0.43 eV for interstitial F (+), 0.30 eV for Rb on F (2+), 0.83 eV for interstitial Rb (+), 7.65 eV for Rb on F (+, spin 1/2) and 27.44 eV for Th on F (+, spin 1). For interstitial Th (4+), Th on F (3+), Th on F (5+) and Th on F (2+) there is only a rough estimate from PBEsol, by which each would pin the Fermi level later. Th on Rb (3+) has 9 F at 2.43 Å, where Rb had 9 F at 2.76 to 2.98 Å.", "n-type limit: 0.21 eV, counted from the conduction-band bottom into the gap. With the Fermi level there, the Rb vacancy (−) costs nothing. By HSE06's edges that is too near the edge to tell whether n-type doping is hindered. This is in the growth that favours n-type doping most, with chemical potentials, counted from the elements at 0 K, of 0.00 eV for Rb, 0.00 eV for Th and −5.81 eV for F, in equilibrium with elemental Rb and elemental Th.", "In that growth, with the Fermi level at the conduction-band bottom, the formation energies, in the order in which the acceptors would pin it, are −0.21 eV for the Rb vacancy (−), −0.47 eV for Rb on Th (3−), −0.13 eV for interstitial F (−), 1.25 eV for the Th vacancy (4−), 0.46 eV for the F vacancy (−), 2.32 eV for F on Th (5−), 1.30 eV for F on Rb (2−), 6.83 eV for F on Th (4−, spin 1/2), 5.07 eV for Rb on Th (2−, spin 1/2), 7.70 eV for Th on F (3−), 7.00 eV for Th on F (2−, spin 1/2), 11.40 eV for F on Th (3−), 6.10 eV for F on Rb (−, spin 1/2), 7.26 eV for Th on F (−, spin 1) and 18.65 eV for F on Th (2−, spin 1/2). Where a defect costs more at a greater charge, by these energies it never takes that charge with the Fermi level in the gap. For the Th vacancy (3−) and a lower form of Th on F (−, spin 1) there is only a rough estimate from PBEsol, by which each would pin the Fermi level later. Around the Rb vacancy (−), its 9 nearest F (at first 2.76 to 2.98 Å away) move about 0.1 Å outwards.", "F on Rb (2+), F on Rb (+), F on Th (+), Rb on F (4+), Rb on F (3+) and F on Th (−) are left out, since each doesn't hold that charge here, and takes electrons from the valence band or from distant atoms. Th on Rb (2+), F on Rb (4−), F on Rb (3−), Rb on F (2−) and Rb on F (−) are left out, since each doesn't hold that charge here, and gives electrons to the conduction band or to distant atoms. Whether a defect holds a charge was tested only in PBEsol or r²SCAN, so a state that is left out might be held with the Fermi level between r²SCAN's band edge and HSE06's. Both limits lie beyond r²SCAN's own band edges, so such a state could pin the Fermi level sooner. One of the runs for each of F on Th (+), F on Th (−) and Rb on F (2−) gave no usable energy, so a cheaper form may have been missed. A hole or an electron in a wide orbital that is made of a band's own states is taken to move with that band's edge from r²SCAN to HSE06. The formation energies above include that change, which is 1.05 eV for F on Th (2−, spin 1/2).", "A self-trapped hole in the perfect crystal, which isn't counted here, costs nothing with the Fermi level 1.81 eV above the valence-band top, so by this method it pins the Fermi level there first.", "A self-trapped electron in the perfect crystal, which isn't counted here, costs nothing with the Fermi level 1.18 eV below the conduction-band bottom, so by this method it pins the Fermi level there first."]}, "run_times": {"this_property": ["Our DFT code, r²SCAN single point (9 atoms, 96 k-points): 7 s on 4 vCPUs (AMD EPYC).", "Our DFT code, HSE06 single point with band energies (9 atoms, 45 k-points, bands at 3 k-points): 20 s on 16 vCPUs (AMD EPYC).", "Our DFT code, r²SCAN single point with band energies (9 atoms, 200 k-points, bands at 4 k-points): 10 s on 4 vCPUs (AMD EPYC).", "Our DFT code, r²SCAN DFPT Γ-point phonons, permittivity and Born charges with their ground state (9 atoms, 96 k-points, further k-points of its own for the field's response): 19 s on 16 vCPUs (AMD EPYC).", "pydefect, finite-size charge corrections, 91 runs: 1 to 4 s each on 4 vCPUs, summing to 3.3 min.", "Its runs, timed or not, include those on the perfect crystal, and any on an element, but not those behind its hull of competing phases."]}}